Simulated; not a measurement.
{"formula": "InAsS3", "space_group": "Cmc2_1", "property": "point defect", "of": {"defect": "interstitial As"}, "method": {"name": "HSE06 supercell at one k-point, with the atoms held where r²SCAN+rVV10 left them after a search in PBEsol, and corrected for its size", "program": "VASP 6.6.1, with our DFT code for the band gap and the permittivities, and pydefect 0.10.1 for the correction"}, "notes": ["Charges from +3 to −1 were calculated, in a supercell of 50 atoms whose images lie 9.7 Å apart. There, at one mean-value k-point, away from Γ, VASP relaxed 19 defect structures with PBEsol, and then, with r²SCAN+rVV10, the best at each charge that the defect held. A relaxation stops, often at its first step in the second functional, once it is predicted to gain under 4 meV more in the first or 8 meV in the second, and that gain is counted. One that runs out of steps may have up to 50 meV left. The size correction (after Kumagai and Oba) uses a static permittivity of 8 to 96 by axis.", "The search stops at a charge of +3, though the defect has more electrons to lose. So a level may be missing where the Fermi level is low.", "Only its likeliest places were calculated, so a lower one may have been missed. Only the nearest neighbours are listed, so longer bonds may be left out.", "The remaining notes are on the crystal's structure and ground state.", "The gap in r²SCAN+rVV10 is typically 20 to 30% too narrow, by our tests."], "structure": {"cell": {"a": 3.692, "b": 18.704, "c": 6.313}, "sites": [["In", "4a", 0, 0.164, 0], ["As", "4a", 0, 0.3546, 0.001], ["S", "4a", 0, 0.0803, 0.3419], ["S", "4a", 0, 0.2505, 0.6501], ["S", "4a", 0, 0.4137, 0.3225]], "relaxed_in": "r²SCAN+rVV10", "starting_structure": "a calculated one from the Alexandria database"}, "values": {"host_band_gap_eV": 1.5, "stable_charges": [3, 1, -1], "further_charges_may_be_stable": true, "transition_levels": [{"charges": "+3/+1", "above_valence_band_eV": 0.85, "below_conduction_band_eV": 0.64}, {"charges": "+1/-1", "above_valence_band_eV": 1.06, "below_conduction_band_eV": 0.44}]}, "ground_state": {"method": "r²SCAN+rVV10", "program": "our DFT code", "energy_above_hull_meV_per_atom": 40, "magnetic_order": "none"}, "notes_on_the_results": {"notes": ["VASP then ran HSE06 on five of the defect's structures and on the perfect cell, with the atoms held. Those are the states that were stable in r²SCAN or might become so, and the hybrid hasn't tested any other charge. The valence-band top is the perfect cell's highest level, moved by r²SCAN's step from its k-point to the true top, and the gap of 1.5 eV is HSE06's by our DFT code.", "As the Fermi level rises through the gap, the defect's charge goes from +3 to +1, then −1. (+3/+1) lies 0.85 eV above the valence-band top and 0.64 eV below the conduction-band bottom. It takes more than one electron at once (negative U), and there the charge +2 lies 0.38 eV higher. (+1/−1) lies 1.06 eV above the valence-band top and 0.44 eV below the conduction-band bottom. It takes more than one electron at once (negative U), and there the charge 0 lies 0.19 eV higher.", "Counting from the valence-band top, the study from r²SCAN+rVV10's energies, in the same gap, has (+3/+1) at 0.77 eV; (+1/−1) at 1.03 eV.", "At a charge of +3, it has 4 S at 2.31 to 2.73 Å. At a charge of +1, it has 2 S at 2.23 to 2.33 Å and 1 As at 2.49 Å, and one S atom has moved 1.0 Å away from it. At a charge of −1, it has 1 S at 2.21 Å, 1 As at 2.50 Å and 1 In at 2.67 Å, and one S atom has moved 1.5 Å away from it."], "on_the_method": {"known_error": "This sort of defect wasn't checked systematically, but donors' levels deeper than 0.1 eV were 0.3 eV from measured ones on average, and anion vacancies' 0.5 eV."}}, "run_times": {"this_property": ["Our DFT code, r²SCAN single point, 2 runs (10 atoms): 10 s (40 k-points) and 15 s (200 k-points) on 4 vCPUs (AMD EPYC).", "Our DFT code, r²SCAN single point with band energies, 3 runs (10 atoms, 40 k-points): from 10 s (bands at 8 k-points) to 21 s (bands at 63 k-points) on 4 vCPUs (AMD EPYC), summing to 45 s.", "Our DFT code, HSE06 single point with band energies (10 atoms, 100 k-points, bands at 2 k-points): 2.2 min on 16 vCPUs (Intel Xeon).", "Our DFT code, r²SCAN single point with band energies (10 atoms, 135 k-points, bands at 4 k-points): 17 s on 4 vCPUs (Intel Xeon).", "Our DFT code, r²SCAN DFPT Γ-point phonons, permittivity and Born charges with their ground state (10 atoms, 60 k-points, 240-point k-mesh for the density and further k-points of its own for the field's response): 67 s on 16 vCPUs (Intel Xeon).", "pydefect, finite-size charge corrections, 25 runs: 2 to 4 s each on 4 vCPUs, summing to 75 s.", "Its runs, timed or not, include those on the perfect crystal, and the semilocal search for the defect's structures."]}}